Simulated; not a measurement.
{"material": "amorphous SiO₂/largely crystalline HfO₂ with an oxide layer of 75% Sm and 25% Ta", "family": "dipole layers between amorphous silica and largely crystalline hafnia", "design": {"dopant": "Sm", "codopant": "Ta", "share": 25}, "added_cations_1e14_per_cm2": {"Sm": 5.44, "Ta": 1.81}, "method": "Learned potentials made this structure. NEP89 quenched the two films, and PET-MAD relaxed them, and then, with every mass set to 25 u, melted the middle of the stack at 5000 K, held it at 3200 K for 4.5 ps, cooled it to 1400 K in 9 ps and then to 100 K, and relaxed it. r²SCAN in our DFT code at 500 eV (PAW, Γ point, dipole correction) then relaxed it for up to 12 steps, towards 0.12 eV/Å. Atoms tagged 0 stayed where the potentials put them, and those tagged 2 moved as one body. The undoped stacks' and crystalline oxides' values were calculated beforehand in our DFT code, with the same PAW files. A threshold shift is the vacuum step of a blank, which is the same stack with a layer of HfO₂, less this stack's. The learned potential is poor for open 4f shells, so it melted Y in place of Sm, and only the DFT relaxation tells the two apart. There Sm is trivalent, with its 4f electrons held in the core, so their levels are left out of the gap.", "check_against_measurements": "This method missed its check: for six elements, differences between mean shifts were 0.32 V off, where 0.25 was allowed and predicting no change gives 0.44. That supports a large change's direction, and not its size. The other quantities are unchecked. No measured shift was compared for Sm.", "limits": "There is no silicon channel, gate metal or fixed charge, and the layer was put at the interface by hand. The potentials have no explicit long-range electrostatics. PET-MAD's energies favour large dipoles more than r²SCAN's do, so it probably exaggerates differences between layers. The slab's free faces can set its gap. The melt's height is fixed by an assumed volume for each oxide, which the added thickness mostly repeats.", "note": "This is one small glass. Its step scatters from glass to glass by 0.6 to 1.2 V, depending on the layer, so only the mean of many is a prediction. A state's shares are as our DFT code divides it among the atoms, and another division would give other shares.", "caution": "Some of these results are doubtful; see the notes after them.", "zero_of_the_shifts": "The blank only adds HfO₂ to HfO₂, which should shift nothing, yet its vacuum step lies 0.26 ± 0.05 V from that of the stack with no layer, for an unknown cause. So the zero of these shifts is unsure by about that much, and those from the blank were mostly more negative than the measured ones.", "threshold_shift_of_all_cells_V": {"mean": -0.351, "standard_error": 0.07, "cells": 128, "mean_from_the_stack_with_no_layer": -0.087}, "r2SCAN": {"vacuum_step_hafnia_less_silica_eV": -1.511, "slab_gap_eV": 4.178, "highest_filled_state_shares": {"O": 0.95, "Si": 0.03, "Hf": 0.0, "Sm": 0.01, "Ta": 0.0}, "lowest_empty_state_shares": {"O": 0.4, "Si": 0.0, "Hf": 0.6, "Sm": 0.0, "Ta": 0.0}, "threshold_shift_V": 0.244, "largest_force_left_eV_per_angstrom": 0.114, "dopants": {"Sm": {"effective_coordination_number": 5.73, "oxygen_bond_angstrom": 2.346, "share_of_its_oxygens_on_Si": 0.41, "share_of_its_oxygens_on_Hf": 0.62}, "Ta": {"effective_coordination_number": 4.98, "oxygen_bond_angstrom": 1.938, "share_of_its_oxygens_on_Si": 0.5, "share_of_its_oxygens_on_Hf": 0.3}}, "Si_O_Si_bridges": 41, "oxygens_on_one_Si": 14, "O_O_bonds": 0}, "structure_from_the_learned_potentials": {"cell_angstrom": [10.5, 10.5, 29.0], "elements": "O O Si O O O O O O Si Si O Si Si Si O O O Si O O O Si O O O Si Si O O Si O O O Si O Si O O Si O O O O O Si O Si O Si Si O O Si Si Si O O O O O Si O O O O Si Si O O O O Hf O O Hf Hf O O Hf O O O Hf O O O O O O O O O Hf O O O Hf Hf O O Hf O Hf O O Hf O Hf O Hf O O O Hf O Hf Hf O O O O O Hf Hf O Hf Hf Hf Hf O O O O O O Hf O O O O Hf O O O O O Sm O Ta O Sm Sm O Sm O O O O O Sm Ta O Sm O O", "tags": "0111101110000010111110111110000101101110001000100110001101101110110101012112212111112221121122221122211112222121211112222211211211111122112222221111111111111111111111", "positions_angstrom": [[4.499, 5.243, 7.834], [2.077, 2.467, 9.374], [3.328, 4.097, 15.539], [5.476, 8.017, 16.568], [0.516, 9.215, 14.408], [5.368, 9.921, 7.663], [2.747, 5.464, 14.983], [9.504, 0.138, 8.839], [9.962, 5.669, 10.381], [0.792, 3.009, 8.484], [7.914, 2.068, 6.21], [8.447, 5.785, 8.343], [2.76, 0.124, 5.469], [0.438, 2.083, 5.699], [8.753, 6.542, 9.753], [2.792, 8.955, 5.056], [2.37, 3.155, 11.887], [9.214, 8.073, 9.461], [10.123, 5.387, 11.975], [7.63, 6.675, 10.948], [1.15, 8.982, 9.616], [0.823, 3.657, 5.315], [4.194, 7.181, 11.611], [6.308, 1.421, 9.585], [10.028, 10.343, 11.086], [8.469, 1.717, 11.217], [2.668, 1.95, 10.799], [3.788, 9.513, 7.857], [1.086, 4.467, 7.765], [6.609, 2.054, 5.205], [2.963, 7.455, 5.887], [2.898, 4.945, 10.028], [4.731, 3.863, 5.579], [3.357, 8.687, 14.782], [4.415, 5.232, 9.445], [4.02, 1.155, 5.051], [2.547, 4.758, 11.618], [1.207, 5.402, 12.21], [5.192, 7.96, 12.545], [8.201, 5.135, 6.886], [9.337, 1.757, 5.456], [6.716, 5.608, 6.317], [4.252, 1.847, 10.836], [8.079, 3.522, 6.914], [2.84, 0.066, 7.089], [6.01, 0.874, 8.079], [4.77, 6.671, 10.143], [5.057, 2.26, 5.737], [9.622, 5.495, 6.116], [9.506, 1.18, 10.129], [5.667, 2.562, 10.581], [3.342, 8.028, 7.364], [1.396, 0.926, 5.009], [5.08, 5.308, 6.304], [2.442, 9.436, 10.5], [1.937, 9.295, 15.298], [7.493, 1.018, 7.4], [2.187, 0.422, 11.182], [2.866, 8.156, 11.413], [1.676, 6.366, 5.904], [5.415, 4.024, 9.884], [7.832, 6.926, 12.583], [10.081, 2.619, 9.526], [4.261, 6.503, 5.506], [3.638, 9.662, 9.445], [9.301, 4.057, 12.382], [0.707, 5.04, 6.253], [10.094, 9.384, 9.739], [0.707, 1.94, 7.281], [3.8, 5.631, 12.304], [5.08, 1.998, 7.35], [6.368, 2.913, 12.0], [9.022, 4.691, 22.452], [5.539, 10.183, 20.314], [8.363, 8.417, 15.667], [3.77, 2.104, 23.557], [7.27, 2.105, 23.559], [2.169, 3.315, 16.434], [5.519, 6.054, 23.932], [1.797, 8.863, 18.716], [2.037, 10.196, 20.279], [5.471, 7.449, 20.008], [0.319, 4.967, 18.3], [9.128, 3.751, 18.379], [0.266, 8.828, 22.176], [9.023, 3.249, 23.981], [3.77, 8.827, 22.173], [4.007, 10.374, 18.167], [0.382, 2.467, 18.256], [3.774, 6.105, 21.974], [7.35, 2.944, 14.401], [9.204, 0.225, 16.018], [7.264, 8.826, 22.174], [9.015, 9.94, 22.459], [7.268, 6.107, 21.974], [9.016, 0.805, 23.932], [1.987, 4.906, 20.33], [0.357, 6.223, 19.888], [5.518, 9.943, 22.462], [7.275, 3.577, 22.166], [2.019, 3.246, 23.975], [0.272, 1.062, 19.817], [0.424, 10.371, 18.221], [5.366, 3.816, 18.202], [9.006, 5.265, 20.245], [0.271, 6.108, 21.972], [5.523, 4.693, 22.45], [5.519, 0.808, 23.938], [0.267, 7.35, 23.562], [9.042, 10.27, 20.282], [3.769, 7.351, 23.562], [8.823, 2.294, 19.716], [9.014, 8.495, 23.986], [5.434, 4.929, 20.209], [7.43, 1.459, 15.811], [1.989, 7.443, 20.222], [7.112, 6.165, 19.822], [0.269, 2.104, 23.556], [2.018, 6.051, 23.928], [3.773, 3.575, 22.164], [2.018, 0.805, 23.929], [0.266, 0.856, 21.972], [6.055, 2.36, 16.957], [7.262, 0.915, 19.867], [7.265, 7.351, 23.563], [3.564, 5.141, 18.336], [2.034, 3.644, 18.625], [2.018, 9.938, 22.457], [5.589, 8.819, 18.442], [3.731, 6.392, 19.914], [7.502, 7.731, 18.66], [3.727, 2.5, 18.225], [10.486, 7.828, 18.791], [7.115, 10.377, 18.118], [3.776, 0.856, 21.975], [2.018, 8.494, 23.985], [3.899, 1.099, 19.796], [8.839, 2.79, 16.698], [7.266, 0.857, 21.975], [0.271, 3.576, 22.162], [5.516, 8.498, 23.991], [2.022, 4.69, 22.45], [9.019, 6.053, 23.93], [5.521, 3.251, 23.977], [4.76, 4.637, 16.28], [7.855, 8.498, 13.117], [8.089, 0.514, 13.809], [8.99, 9.137, 17.786], [5.704, 2.234, 19.712], [8.604, 2.396, 13.0], [1.699, 8.39, 16.656], [0.37, 1.8, 16.053], [5.679, 4.208, 13.632], [5.829, 0.242, 15.326], [5.789, 8.706, 14.473], [3.618, 7.847, 18.418], [3.989, 2.95, 14.585], [6.841, 6.032, 13.478], [2.094, 0.38, 15.67], [2.078, 2.19, 20.072], [3.545, 6.94, 16.359], [9.11, 9.463, 14.38], [10.127, 2.12, 13.992], [4.127, 1.225, 16.27], [9.432, 6.582, 12.821], [7.254, 4.715, 18.325]]}, "structure_after_r2SCAN": {"cell_angstrom": [10.5, 10.5, 29.0], "elements": "O O Si O O O O O O Si Si O Si Si Si O O O Si O O O Si O O O Si Si O O Si O O O Si O Si O O Si O O O O O Si O Si O Si Si O O Si Si Si O O O O O Si O O O O Si Si O O O O Hf O O Hf Hf O O Hf O O O Hf O O O O O O O O O Hf O O O Hf Hf O O Hf O Hf O O Hf O Hf O Hf O O O Hf O Hf Hf O O O O O Hf Hf O Hf Hf Hf Hf O O O O O O Hf O O O O Hf O O O O O Sm O Ta O Sm Sm O Sm O O O O O Sm Ta O Sm O O", "tags": "0111101110000010111110111110000101101110001000100110001101101110110101012112212111112221121122221122211112222121211112222211211211111122112222221111111111111111111111", "positions_angstrom": [[4.499, 5.243, 7.834], [2.085, 2.431, 9.344], [3.085, 4.165, 15.377], [5.257, 8.115, 16.49], [0.294, 9.299, 14.199], [5.368, 9.921, 7.663], [2.501, 5.499, 14.76], [9.489, 0.208, 8.758], [9.982, 5.826, 10.349], [0.792, 3.009, 8.484], [7.914, 2.068, 6.21], [8.447, 5.785, 8.343], [2.76, 0.124, 5.469], [0.438, 2.083, 5.699], [8.727, 6.608, 9.703], [2.792, 8.955, 5.056], [2.28, 3.144, 11.841], [9.111, 8.154, 9.39], [10.026, 5.439, 11.924], [7.581, 6.674, 10.875], [1.076, 9.037, 9.5], [0.823, 3.657, 5.315], [4.038, 7.192, 11.514], [6.219, 1.413, 9.585], [9.954, 10.389, 11.02], [8.331, 1.751, 11.039], [2.613, 1.918, 10.793], [3.788, 9.513, 7.857], [1.086, 4.467, 7.765], [6.609, 2.054, 5.205], [2.963, 7.455, 5.887], [2.77, 4.95, 9.983], [4.731, 3.863, 5.579], [3.114, 8.814, 14.64], [4.301, 5.217, 9.422], [4.02, 1.155, 5.051], [2.427, 4.746, 11.574], [1.094, 5.346, 12.217], [5.031, 8.023, 12.39], [8.201, 5.135, 6.886], [9.337, 1.757, 5.456], [6.716, 5.608, 6.317], [4.195, 1.795, 10.921], [8.079, 3.522, 6.914], [2.84, 0.066, 7.089], [6.01, 0.874, 8.079], [4.655, 6.666, 10.08], [5.057, 2.26, 5.737], [9.622, 5.495, 6.116], [9.466, 1.221, 10.061], [5.571, 2.541, 10.574], [3.342, 8.028, 7.364], [1.396, 0.926, 5.009], [5.08, 5.308, 6.304], [2.351, 9.431, 10.436], [1.675, 9.387, 15.128], [7.493, 1.018, 7.4], [2.107, 0.396, 11.155], [2.674, 8.099, 11.314], [1.676, 6.366, 5.904], [5.261, 3.998, 9.911], [7.779, 7.02, 12.484], [10.092, 2.661, 9.536], [4.261, 6.503, 5.506], [3.601, 9.653, 9.443], [9.104, 4.143, 12.206], [0.707, 5.04, 6.253], [10.028, 9.44, 9.658], [0.707, 1.94, 7.281], [3.685, 5.645, 12.227], [5.08, 1.998, 7.35], [6.31, 2.931, 11.966], [8.741, 4.777, 22.321], [5.268, 10.264, 20.192], [8.07, 8.556, 15.357], [3.49, 2.19, 23.426], [6.99, 2.191, 23.428], [1.952, 3.437, 16.329], [5.238, 6.14, 23.801], [1.549, 8.968, 18.591], [1.748, 10.28, 20.162], [5.202, 7.519, 19.907], [0.061, 5.079, 18.161], [8.869, 3.861, 18.277], [-0.014, 8.914, 22.045], [8.742, 3.335, 23.85], [3.489, 8.913, 22.042], [3.689, 10.432, 18.082], [0.112, 2.596, 18.177], [3.493, 6.191, 21.842], [7.201, 3.092, 14.302], [8.949, 0.343, 15.808], [6.984, 8.912, 22.043], [8.734, 10.026, 22.328], [6.987, 6.193, 21.842], [8.735, 0.891, 23.8], [1.72, 4.998, 20.199], [0.094, 6.32, 19.756], [5.237, 10.029, 22.331], [6.994, 3.663, 22.034], [1.738, 3.332, 23.844], [-0.007, 1.156, 19.687], [0.182, 10.495, 18.081], [5.113, 3.884, 18.074], [8.741, 5.338, 20.115], [-0.01, 6.194, 21.841], [5.242, 4.779, 22.319], [5.238, 0.894, 23.807], [-0.014, 7.436, 23.431], [8.772, 10.353, 20.152], [3.488, 7.437, 23.431], [8.541, 2.376, 19.585], [8.733, 8.581, 23.855], [5.159, 5.005, 20.087], [7.208, 1.599, 15.665], [1.727, 7.532, 20.094], [6.838, 6.234, 19.7], [-0.012, 2.19, 23.425], [1.737, 6.137, 23.797], [3.492, 3.661, 22.032], [1.738, 0.891, 23.798], [-0.015, 0.942, 21.841], [5.833, 2.471, 16.825], [6.998, 0.992, 19.741], [6.984, 7.437, 23.432], [3.316, 5.224, 18.195], [1.783, 3.736, 18.513], [1.737, 10.024, 22.326], [5.321, 8.897, 18.36], [3.461, 6.47, 19.783], [7.226, 7.797, 18.552], [3.472, 2.581, 18.117], [10.248, 7.916, 18.66], [6.824, 10.459, 17.999], [3.495, 0.942, 21.844], [1.737, 8.58, 23.854], [3.625, 1.187, 19.676], [8.58, 2.91, 16.598], [6.985, 0.943, 21.844], [-0.01, 3.662, 22.03], [5.235, 8.584, 23.86], [1.741, 4.776, 22.319], [8.738, 6.139, 23.799], [5.24, 3.337, 23.846], [4.519, 4.714, 16.107], [7.819, 8.634, 12.808], [7.791, 0.631, 13.593], [8.733, 9.194, 17.569], [5.448, 2.311, 19.573], [8.345, 2.491, 12.799], [1.407, 8.512, 16.506], [0.142, 1.967, 15.878], [5.492, 4.384, 13.597], [5.665, 0.347, 15.192], [5.722, 8.761, 14.341], [3.358, 7.937, 18.313], [3.736, 3.01, 14.437], [6.738, 6.267, 13.451], [1.805, 0.462, 15.501], [1.817, 2.277, 19.956], [3.279, 7.027, 16.198], [8.906, 9.644, 14.131], [9.883, 2.139, 13.758], [3.879, 1.255, 16.101], [9.348, 6.618, 12.802], [6.984, 4.802, 18.202]]}, "notes_on_the_results": {"known_limit": "Where our DFT code holds a lanthanide's 4f shell in the core, it uses pslibrary's PAW files with an added f projector. That projector was set by agreement with VASP, so a repeat in VASP isn't wholly independent. "}, "run_times": ["melt and quench of 2 cells with the learned potential PET-MAD, 64 runs (166 atoms): 3,091 to 5,809 s each on 4 vCPUs (AMD EPYC, Intel Xeon).", "r²SCAN relaxation in our DFT code, 128 runs (166 atoms): 147 to 1,119 s each on 16 vCPUs (AMD EPYC, Intel Xeon).", "HSE06 single point in our DFT code, 4 runs (166 atoms): 480 to 665 s each on 16 vCPUs (AMD EPYC)."]}